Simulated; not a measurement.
{"material": "amorphous SiO₂/largely crystalline HfO₂ with an oxide layer of 75% Mg and 25% Zr", "family": "dipole layers between amorphous silica and largely crystalline hafnia", "design": {"dopant": "Zr", "codopant": "Mg", "share": 75}, "added_cations_1e14_per_cm2": {"Mg": 5.44, "Zr": 1.81}, "method": "Learned potentials made this structure. NEP89 quenched the two films, and PET-MAD relaxed them, and then, with every mass set to 25 u, melted the middle of the stack at 5000 K, held it at 3200 K for 4.5 ps, cooled it to 1400 K in 9 ps and then to 100 K, and relaxed it. r²SCAN at 500 eV (PAW, Γ point, dipole correction) then relaxed it for up to 12 steps, towards 0.12 eV/Å. Atoms tagged 0 stayed where the potentials put them, and those tagged 2 moved as one body. The undoped stacks' and crystalline oxides' values were calculated beforehand in the DFT code, with the same PAW files. A threshold shift is the vacuum step of a blank, which is the same stack with a layer of HfO₂, less this stack's.", "check_against_measurements": "This method missed its check: for six elements, differences between mean shifts were 0.32 V off, where 0.25 was allowed and predicting no change gives 0.44. That supports a large change's direction, and not its size. The other quantities are unchecked. No measured shift was compared for Zr.", "limits": "There is no silicon channel, gate metal or fixed charge, and the layer was put at the interface by hand. The potentials have no explicit long-range electrostatics. PET-MAD's energies favour large dipoles more than r²SCAN's do, so it probably exaggerates differences between layers. The slab's free faces can set its gap. The melt's height is fixed by an assumed volume for each oxide, which the added thickness mostly repeats.", "note": "This is one small glass. Its step scatters from glass to glass by 0.6 to 1.2 V, depending on the layer, so only the mean of many is a prediction. A state's shares are as the DFT code divides it among the atoms, and another division would give other shares.", "zero_of_the_shifts": "The blank only adds HfO₂ to HfO₂, which should shift nothing, yet its vacuum step lies 0.26 ± 0.05 V from that of the stack with no layer, for an unknown cause. So the zero of these shifts is unsure by about that much, and those from the blank were mostly more negative than the measured ones. This layer's mean shift is negative from the blank and positive from the stack with no layer, so the calculation doesn't show which way it moves a threshold.", "threshold_shift_of_all_cells_V": {"mean": -0.155, "standard_error": 0.074, "cells": 128, "mean_from_the_stack_with_no_layer": 0.11}, "r2SCAN": {"vacuum_step_hafnia_less_silica_eV": -1.287, "slab_gap_eV": 4.154, "highest_filled_state_shares": {"Si": 0.05, "O": 0.94, "Hf": 0.0, "Zr": 0.0, "Mg": 0.01}, "lowest_empty_state_shares": {"Si": 0.0, "O": 0.42, "Hf": 0.58, "Zr": 0.0, "Mg": 0.0}, "threshold_shift_V": -0.735, "largest_force_left_eV_per_angstrom": 0.121, "dopants": {"Mg": {"effective_coordination_number": 4.12, "oxygen_bond_angstrom": 2.03, "share_of_its_oxygens_on_Si": 0.83, "share_of_its_oxygens_on_Hf": 0.38}, "Zr": {"effective_coordination_number": 5.95, "oxygen_bond_angstrom": 2.105, "share_of_its_oxygens_on_Si": 0.55, "share_of_its_oxygens_on_Hf": 0.55}}, "Si_O_Si_bridges": 38, "oxygens_on_one_Si": 20, "O_O_bonds": 0}, "structure_from_the_learned_potentials": {"cell_angstrom": [10.5, 10.5, 28.0], "elements": "Si O Si O Si O Si Si O O O Si O Si O O O Si O O O O Si O Si O O O O Si O O O O O O Si Si Si Si Si O O O O O Si O O O O O O O O O Si O O O Si Si O O O Si O Si O O Si Si O O Hf Hf O O Hf O Hf O O O O Hf Hf O Hf O Hf O O Hf O O O O O Hf O Hf O O O O Hf O O O O Hf O O Hf O O Hf Hf O O Hf O Hf Hf O Hf O O O Hf O O O Hf O O O O O O Hf Hf O O O Zr O Mg Mg Mg O O Mg Mg O O O O Mg Zr O", "tags": "010100001111110111111101100110010010111010000111100000100001010011010010121221122121122112221112211121211111221211112211122212121221221222121222111111111111111111", "positions_angstrom": [[3.743, 9.258, 7.267], [3.197, 5.124, 15.625], [0.996, 9.025, 6.426], [3.254, 4.332, 10.181], [5.669, 6.847, 7.433], [3.729, 0.395, 7.481], [1.188, 6.043, 6.106], [9.689, 3.949, 5.875], [7.965, 6.813, 13.507], [0.61, 6.215, 12.204], [5.219, 3.823, 13.301], [8.776, 1.475, 9.353], [2.232, 8.263, 12.964], [2.417, 4.579, 14.328], [6.398, 7.084, 8.858], [5.437, 6.123, 14.591], [7.565, 10.242, 13.545], [6.346, 3.391, 12.144], [0.301, 4.625, 9.984], [8.723, 0.582, 10.649], [7.481, 4.571, 12.221], [9.924, 3.414, 12.482], [3.985, 4.706, 6.228], [8.173, 2.301, 15.41], [8.079, 3.738, 16.229], [5.349, 4.508, 5.302], [6.988, 3.467, 7.136], [8.954, 2.993, 9.944], [3.475, 1.759, 10.818], [10.188, 5.199, 8.541], [9.614, 4.097, 7.502], [0.905, 2.173, 10.753], [8.946, 6.193, 8.825], [3.477, 3.138, 6.466], [1.93, 0.725, 12.796], [4.702, 2.614, 8.548], [7.207, 6.221, 12.172], [4.804, 5.464, 13.292], [4.166, 3.051, 10.04], [4.295, 1.884, 7.163], [10.242, 3.279, 10.894], [2.595, 9.152, 6.118], [4.532, 5.652, 7.478], [8.241, 4.316, 5.17], [0.747, 9.041, 8.036], [2.489, 2.995, 14.132], [0.991, 7.793, 12.076], [3.191, 5.373, 13.091], [6.838, 1.938, 12.687], [8.18, 1.117, 6.131], [0.695, 7.567, 5.759], [9.844, 1.242, 8.141], [0.072, 10.287, 5.937], [0.232, 5.026, 5.289], [1.442, 7.722, 10.407], [2.716, 5.594, 5.703], [6.854, 4.629, 5.984], [5.634, 1.477, 6.351], [7.288, 1.22, 8.542], [5.645, 3.276, 10.741], [9.772, 1.103, 6.489], [2.035, 1.087, 11.19], [5.046, 8.304, 6.931], [3.22, 8.6, 8.66], [7.855, 6.99, 10.967], [7.928, 7.318, 9.36], [6.85, 6.189, 6.494], [1.759, 8.945, 9.337], [0.929, 5.877, 7.717], [10.278, 2.436, 5.691], [6.212, 0.274, 12.774], [7.044, 1.832, 7.046], [5.06, 8.228, 19.229], [3.123, 3.066, 20.818], [1.283, 1.401, 14.685], [1.874, 6.558, 22.404], [5.977, 4.813, 22.828], [5.562, 6.235, 12.084], [3.95, 8.12, 17.403], [0.728, 4.809, 22.831], [1.875, 3.061, 22.404], [2.114, 1.05, 18.475], [8.372, 3.06, 20.818], [10.127, 9.913, 17.294], [8.648, 4.902, 15.204], [9.786, 8.308, 21.3], [7.124, 3.061, 22.405], [4.677, 2.666, 16.253], [9.158, 1.306, 17.023], [0.73, 8.309, 22.824], [4.537, 8.313, 21.3], [5.651, 10.062, 21.015], [0.644, 4.785, 19.133], [1.537, 6.916, 15.648], [2.797, 0.568, 15.547], [0.73, 1.311, 22.827], [8.371, 6.564, 20.818], [8.942, 3.302, 17.544], [7.537, 8.502, 18.695], [1.406, 6.632, 19.0], [3.17, 4.814, 22.776], [6.5, 6.64, 18.917], [0.4, 6.557, 21.015], [3.093, 8.202, 15.603], [2.268, 8.642, 18.46], [8.058, 6.276, 17.647], [6.214, 10.124, 18.812], [10.33, 8.198, 19.279], [0.402, 3.061, 21.014], [3.121, 10.06, 20.816], [4.909, 1.208, 19.147], [9.787, 4.809, 21.301], [6.589, 4.383, 16.512], [0.362, 6.799, 17.26], [3.818, 1.321, 17.437], [8.076, 8.206, 15.76], [8.421, 1.314, 22.776], [1.873, 10.059, 22.401], [0.87, 10.052, 18.875], [7.514, 0.632, 17.788], [10.179, 1.374, 19.051], [9.787, 1.311, 21.3], [5.979, 1.311, 22.83], [7.123, 6.562, 22.403], [1.038, 2.933, 18.399], [3.172, 8.311, 22.775], [9.128, 8.024, 17.496], [3.171, 1.313, 22.769], [4.863, 9.974, 17.257], [8.418, 4.812, 22.773], [4.537, 4.812, 21.301], [5.194, 5.022, 19.065], [8.422, 8.312, 22.776], [8.371, 10.062, 20.819], [4.464, 4.565, 17.196], [5.651, 3.061, 21.016], [3.122, 6.561, 20.818], [5.98, 8.314, 22.827], [2.963, 3.352, 17.941], [0.398, 10.06, 21.014], [0.112, 8.008, 14.968], [4.539, 1.311, 21.299], [7.125, 10.061, 22.405], [5.65, 6.563, 21.013], [10.146, 8.689, 12.322], [5.943, 10.098, 11.393], [9.149, 8.967, 13.978], [4.891, 0.374, 13.716], [8.612, 1.597, 13.571], [7.24, 10.012, 10.039], [9.823, 5.194, 13.445], [0.957, 5.204, 14.603], [9.976, 0.429, 14.54], [1.945, 5.566, 10.768], [4.38, 2.158, 14.388], [8.28, 8.801, 9.051], [2.978, 6.275, 17.793], [5.534, 6.778, 17.092], [1.8, 10.278, 10.248], [3.256, 9.582, 13.98], [7.159, 6.34, 15.6], [0.624, 2.25, 16.477]]}, "structure_after_r2SCAN": {"cell_angstrom": [10.5, 10.5, 28.0], "elements": "Si O Si O Si O Si Si O O O Si O Si O O O Si O O O O Si O Si O O O O Si O O O O O O Si Si Si Si Si O O O O O Si O O O O O O O O O Si O O O Si Si O O O Si O Si O O Si Si O O Hf Hf O O Hf O Hf O O O O Hf Hf O Hf O Hf O O Hf O O O O O Hf O Hf O O O O Hf O O O O Hf O O Hf O O Hf Hf O O Hf O Hf Hf O Hf O O O Hf O O O Hf O O O O O O Hf Hf O O O Zr O Mg Mg Mg O O Mg Mg O O O O Mg Zr O", "tags": "010100001111110111111101100110010010111010000111100000100001010011010010121221122121122112221112211121211111221211112211122212121221221222121222111111111111111111", "positions_angstrom": [[3.743, 9.258, 7.267], [3.411, 5.355, 15.276], [0.996, 9.025, 6.426], [3.128, 4.451, 9.953], [5.669, 6.847, 7.433], [3.729, 0.395, 7.481], [1.188, 6.043, 6.106], [9.689, 3.949, 5.875], [7.87, 7.301, 13.256], [0.409, 6.357, 12.011], [5.342, 4.254, 13.096], [8.765, 1.438, 9.335], [1.96, 8.27, 13.092], [2.499, 4.869, 14.073], [6.398, 7.084, 8.858], [5.397, 6.66, 14.26], [7.547, 10.679, 13.304], [6.412, 3.816, 11.887], [0.283, 4.64, 9.975], [8.766, 0.478, 10.576], [7.577, 4.996, 11.915], [9.922, 3.45, 12.416], [3.985, 4.706, 6.228], [8.193, 2.685, 15.054], [8.104, 4.104, 15.882], [5.349, 4.508, 5.302], [6.988, 3.467, 7.136], [8.935, 2.95, 9.953], [3.535, 1.985, 10.828], [10.188, 5.199, 8.541], [9.614, 4.097, 7.502], [0.931, 2.214, 10.713], [8.946, 6.193, 8.825], [3.477, 3.138, 6.466], [2.049, 0.764, 12.68], [4.702, 2.614, 8.548], [7.228, 6.648, 11.908], [4.826, 5.866, 13.021], [4.145, 3.248, 9.94], [4.295, 1.884, 7.163], [10.252, 3.289, 10.829], [2.595, 9.152, 6.118], [4.532, 5.652, 7.478], [8.241, 4.316, 5.17], [0.747, 9.041, 8.036], [2.52, 3.284, 13.803], [0.811, 7.922, 11.974], [3.21, 5.662, 12.753], [6.872, 2.322, 12.339], [8.18, 1.117, 6.131], [0.695, 7.567, 5.759], [9.844, 1.242, 8.141], [0.072, 10.287, 5.937], [0.232, 5.026, 5.289], [1.481, 7.88, 10.424], [2.716, 5.594, 5.703], [6.854, 4.629, 5.984], [5.634, 1.477, 6.351], [7.288, 1.22, 8.542], [5.596, 3.733, 10.545], [9.772, 1.103, 6.489], [2.137, 1.203, 11.106], [5.046, 8.304, 6.931], [3.22, 8.6, 8.66], [7.904, 7.52, 10.765], [7.967, 7.436, 9.117], [6.85, 6.189, 6.494], [1.791, 9.044, 9.303], [0.929, 5.877, 7.717], [10.278, 2.436, 5.691], [6.216, 0.678, 12.482], [7.044, 1.832, 7.046], [5.286, 8.545, 18.872], [3.417, 3.387, 20.446], [1.332, 1.714, 14.485], [2.169, 6.879, 22.033], [6.272, 5.133, 22.456], [5.59, 6.573, 11.765], [4.098, 8.41, 17.112], [1.022, 5.13, 22.459], [2.169, 3.381, 22.033], [2.294, 1.36, 18.216], [8.667, 3.38, 20.447], [10.284, 10.282, 16.94], [8.663, 5.27, 14.847], [10.08, 8.629, 20.928], [7.419, 3.381, 22.033], [4.821, 2.95, 15.974], [9.264, 1.672, 16.631], [1.024, 8.63, 22.453], [4.831, 8.633, 20.928], [5.946, 10.383, 20.643], [0.766, 5.109, 18.783], [1.579, 7.435, 15.038], [2.832, 0.876, 15.34], [1.024, 1.631, 22.456], [8.666, 6.884, 20.446], [8.952, 3.643, 17.182], [7.768, 8.818, 18.299], [1.601, 6.937, 18.598], [3.465, 5.134, 22.405], [6.77, 6.982, 18.552], [0.695, 6.878, 20.643], [3.191, 8.576, 15.328], [2.448, 8.944, 18.17], [8.27, 6.613, 17.212], [6.421, 10.398, 18.424], [10.494, 8.501, 18.871], [0.697, 3.381, 20.642], [3.415, 10.38, 20.445], [5.16, 1.524, 18.794], [10.082, 5.129, 20.93], [6.624, 4.77, 16.12], [0.662, 7.13, 16.842], [3.995, 1.607, 17.159], [7.972, 8.639, 15.483], [8.716, 1.635, 22.404], [2.168, 10.38, 22.03], [1.011, 10.368, 18.496], [7.66, 0.925, 17.359], [10.342, 1.698, 18.712], [10.082, 1.632, 20.929], [6.273, 1.631, 22.458], [7.417, 6.882, 22.032], [1.221, 3.238, 18.156], [3.466, 8.631, 22.403], [9.395, 8.329, 17.008], [3.465, 1.633, 22.398], [5.013, 10.267, 16.916], [8.713, 5.132, 22.401], [4.831, 5.132, 20.929], [5.478, 5.324, 18.734], [8.716, 8.632, 22.405], [8.665, 10.383, 20.447], [4.599, 4.875, 16.942], [5.945, 3.382, 20.644], [3.416, 6.882, 20.446], [6.274, 8.634, 22.456], [3.124, 3.651, 17.657], [0.693, 10.38, 20.643], [-0.086, 8.447, 14.936], [4.833, 1.631, 20.927], [7.419, 10.382, 22.034], [5.945, 6.883, 20.642], [10.08, 8.926, 12.171], [5.941, 10.368, 11.169], [8.99, 9.336, 13.773], [4.914, 0.798, 13.438], [8.657, 1.957, 13.292], [7.292, 9.905, 9.931], [9.846, 5.268, 13.275], [1.056, 5.519, 14.353], [9.976, 0.807, 14.366], [1.944, 5.696, 10.73], [4.474, 2.574, 14.124], [8.234, 8.874, 8.583], [3.26, 6.533, 17.558], [5.71, 7.127, 16.78], [1.935, 10.42, 10.126], [3.3, 9.988, 13.813], [7.165, 6.745, 15.273], [0.747, 2.626, 16.208]]}, "run_times": ["melt and quench of 2 cells with the learned potential PET-MAD, 64 runs (162 atoms): 2,016 to 4,498 s each on 4 vCPUs (AMD EPYC, Intel Xeon).", "r²SCAN relaxation, 128 runs (162 atoms): 100 to 1,011 s each on 16 vCPUs (AMD EPYC, Intel Xeon).", "HSE06 single point, 4 runs (162 atoms): 415 to 846 s each on 16 vCPUs (AMD EPYC, Intel Xeon)."]}